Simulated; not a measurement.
{"formula": "GdTaO4", "space_group": "C2/c", "property": "barrier to an ion's migration", "of": {"ion": "Gd", "charge": 3, "mechanism": "vacancy", "path": "the easiest that leads in all three directions"}, "method": {"name": "r²SCAN in a supercell, on paths from nudged elastic bands in the learned potential PET-OMat", "program": "The DFT code, with UPET 0.3.1 and ASE 3.30 for the paths"}, "notes": ["The barrier is the least energy, above the lowest form of one isolated vacancy, at which the hops that were found join into one network in three directions. The energy to make the vacancy, its binding to other defects, and zero-point motion are left out.", "The potential's own figures come from structures that the learned potential PET-OMat relaxed and DFT didn't. The potential was trained on PBE, and has no notion of charge.", "The search follows a limited number of forms and hops, and can miss a lower path.", "Fixed settings of the search for hops, unless a run says otherwise: BFGS relaxes the defect's forms to 0.015 eV/Å or for 150 steps, whichever comes first. Each hop is first relaxed halfway along, in up to 5 of the roomiest ways past the atoms in between. Only hops that may bear on a barrier, and a few more, get a band, by one of those ways. Another way gets one only if its middle lies below that band's top, so a lower way can be missed. A band starts with 5 to 9 images between its ends, and has springs of 1 eV/Å² and the improved tangent. FIRE moves it to 0.3 eV/Å or for 25 steps, and then, with its top image climbing and looser limits for the others, to 0.04 eV/Å or for 80 steps. A band that passes a resting place is split there. A top image that hasn't settled is then moved on its own, by BFGS. A hop is given up if its ends relax to other places, if over 0.12 eV/Å is left on its top image, or if an atom jumps over 2.2 Å between images. In a larger cell BFGS relaxes each form and saddle to 0.01 eV/Å or for 110 steps, with a saddle kept from moving along its band. Any band still running 120 minutes into the search is stopped, and so is any relaxation at 180 minutes.", "Fixed settings of DFT's correction of a hop: it takes up to 10 quasi-Newton steps, which start from the potential's force constants and move no atom over 0.2 Å. They end once the next is predicted to change the energy by under 0.02 eV, or 0.06 after the last that is allowed, and that change is added. A saddle whose first forces reach 0.15 eV/Å (rms) is also tested by a step off it, if any step is left.", "The values leave out spin–orbit coupling.", "The remaining notes are on the crystal's structure and ground state.", "In a wide-gap oxide of Ti, V, Nb, Ta, Mo or W, the gap in r²SCAN is typically 0 to 15% below the measured edge of absorption, by our tests.", "r²SCAN can choose the wrong magnetic order, or give one to a crystal that really has none."], "caution": "Some of these results are doubtful; see the notes after them.", "structure": {"cell": {"a": 7.053, "b": 11.089, "c": 5.087, "beta": 130.35}, "sites": [["Gd", "4e", 0, 0.1317, 0.25], ["Ta", "4e", 0, 0.6006, 0.25], ["O", "8f", 0.1547, 0.2916, 0.6608], ["O", "8f", 0.2394, 0.4685, 0.2074]], "relaxed_in": "r²SCAN", "starting_structure": "a calculated one from the Materials Project"}, "values": {"barrier_in_all_three_directions_eV": 3.45, "hops_calculated_in_DFT": [{"between": "two Gd sites", "length_Å": 3.77, "direction": "along ⟨212⟩", "saddle_above_the_lowest_form_eV": 3.22}, {"between": "two Gd sites", "length_Å": 3.87, "direction": "along ⟨012⟩", "saddle_above_the_lowest_form_eV": 3.45}], "neighbours_of_the_moving_ion": {"at_the_limiting_saddle": "4 O at 2.19 to 2.38 Å, 2 more O at 2.78 Å and 2 Ta at 3.18 Å", "nearest_other_atom_there": "O at 3.32 Å", "nearest_O_there_had_they_not_moved": "1.47 to 2.67 Å", "nearest_O_when_it_is_on_its_lattice_site": "8 at 2.33 to 2.49 Å"}, "by_the_learned_potential_alone": {"barrier_in_all_three_directions_without_size_correction_eV": null, "energies_along_the_limiting_hop_without_size_correction_eV": [0.0, 0.52, 1.68, 2.59, 3.1, 2.58, 1.72, 0.55, 0.0], "limiting_hop_bows_by_Å": 0.1}}, "ground_state": {"method": "r²SCAN", "program": "dft", "energy_above_hull_meV_per_atom": 0, "magnetic_order": "antiferromagnetic"}, "notes_on_the_results": {"notes": ["The supercell has 72 atoms and repeats every 10.2 Å, with the crystal's lattice held. The vacancy is made by removing Gd³⁺, against a uniform background charge, so no polaron goes with it. A real vacancy may take a lower charge than that.", "The barrier isn't corrected for the strain between the defect and its periodic copies, which is often worth 0.1 eV. The potential's correction, from a cell of 288 atoms (15.1 Å), wasn't applied, since its energies shift there against each other by up to 0.60 eV, which is more than strain would explain, so the cell's size may matter more than usual. By a sum over point charges, the charge's interaction with its copies makes the barrier too high by about 1.9 eV divided by the static permittivity, which wasn't calculated.", "The supercell's net moment is 7.0 μB with the vacancy at rest, and 7.0 at the saddle, where the moving Gd has 6.8. Each was started from one pattern of spins, and other states of the spins or orbitals, which weren't searched, could shift the barrier. Hops that differ only in the spins of their two sites count as one, so another of them may be lower.", "On the potential's vacancy and saddle, r²SCAN found forces of 0.11 eV/Å (rms). Relaxing them in r²SCAN moved atoms by up to 0.13 Å. That took 1 step for the vacancy and 1 step for the saddle.", "Of 4 candidate hops, the potential has a finished band for 3. With no correction for the cell's size, it has the limiting hop's top at 3.10 eV. The lowest hop that this calculation left to the potential is one of 5.09 Å along c, with its top at 3.66 eV.", "The easiest path, which crosses the crystal along [101], takes 3.23 eV with a size correction, by a calculation that rests partly on structures which only the potential relaxed.", "The potential's own barrier has no value, since the top of a hop that may decide the barrier changes from 3.10 to 3.71 eV between supercells of 72 and 288 atoms. Taken as they stand, its energies give 3.10 eV in this supercell. For such a defect a potential can be much farther from DFT than for a simple ion in a salt. The potential's own barrier is rough, as any over 3 eV is, since a potential learns few cells that are so squeezed. To the potential this lattice is squeezed, with a mean pressure of 3.7 GPa, which can shift its own values. PET-OMat takes no spins as input, and learned mostly from parallel ones.", "In the supercell the potential has 2.95 eV for the saddle that limits its own easiest path, and on the same structures, with no atom moved, a second potential, MACE-MPA-0, has 2.95 eV."]}, "run_times": {"this_property": ["The learned potential PET-OMat, relaxations and nudged elastic bands for a vacancy's hops, then single points of the smaller cell in MACE-MPA-0 (71 atoms, at least 3 paths, minima and saddles relaxed again with 287 atoms): 3.8 min on 16 vCPUs (AMD EPYC).", "The learned potential PET-OMat, finite-difference Hessian to precondition DFT's steps, 3 runs (71 atoms): 43 to 52 s each on 4 vCPUs, summing to 2.3 min.", "r²SCAN single point, 7 runs (71 atoms, 1 k-point, spin-polarised, charged cell): 42 to 70 s each on 4 vCPUs (AMD EPYC), summing to 6.7 min.", "Together these used 96 vCPU-minutes."]}}